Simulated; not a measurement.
{"title": "Ordered monolayers of R–SH (R = 1H,1H,2H,2H-perfluorodecyl) on bare monoclinic WO₃(001)", "method": "Plane-wave PAW DFT in VASP 6.6.1, at 0 K with no vibrations. rev-vdW-DF2 relaxed the structures, and r²SCAN+rVV10, optB88-vdW and BEEF-vdW are single points on those. The three vdW-DFs use VASP's recommended PAW datasets at 500 eV, and r²SCAN+rVV10 harder ones at 600 eV. The single points have real-space projectors, a dipole correction and on a metal a finer mesh of k-points than the relaxations. Smearing is Gaussian, of 0.15 eV on a metal and otherwise 0.03, and energies are extrapolated to none. At each density, rigid molecules with extended chains were packed from random starts, the learned potential PET-MAD-S with D3 relaxed and varied the best of those, and DFT relaxed the lowest few. The free molecule is the lowest of up to four conformers, with its chain extended. A second search on the potential began from the lowest arrangements of the heads and their protons that it had found with ethyl tails.", "known_errors": "This kind of calculation missed our marks against measured monolayers, each of which was compared at its measured density, or else at the one with the lowest energy per molecule. For 33 layers the change of work function was off by 0.5 to 0.6 eV (69 to 87%, by the functional), mostly too negative, which is about as poor as guessing one value. Only 8 of those were measured from a clean face, and there rev-vdW-DF2 was off by 0.4 eV (56%). The tilts of 22 were off by 23° (109%), mostly too large. The thicknesses of 13 were off by 18%, and the densities of 18 by 19%, both mostly too small. The energies are unchecked. A second, harder search of 55 random layers found a packing over 0.1 eV lower for 3 of them, by up to 0.3 eV (16%). It moved their changes of work function, which depend strongly on the packing, by about 0.14 eV (12%) on average, and by up to 1.6 eV. Finer k-points moved 16 layers' energies by at most 0.02 eV (0.3% on average). The layer is a perfect crystal with at most three molecules in its cell, on a flat face. So small a cell can space the heads unevenly, which overstates a layer's crowding. A real layer has disordered chains, domains and pinholes, and may rebuild the face, as thiolates do on Cu, Ag and Au by binding adatoms. The search started from the stated form of the head, with acidic protons free to move, so another form may be lower. No barrier to forming the layer, or to its falling apart, was calculated. The energies leave out the entropy that a gas loses on binding, and any solvent, so they don't by themselves say which density forms. ", "face": {"name": "bare monoclinic WO₃(001)", "made": "The slab was cut from the bulk crystal, with 4 layers of octahedra, of which the lowest 2 are held. Half of the outer W keep their upright O. Its back is bare and relaxed. It keeps the lattice constants of r²SCAN+rVV10, and was relaxed again in each layer's own cell.", "caveat": "The crystal's relaxed lattice is up to 2.5% from the measured one (Acta Cryst. B 25, 1420), and the slab's W planes lie 3 to 4% further apart than in that relaxed crystal."}, "molecule": {"formula": "C₁₀H₅F₁₇S", "smiles": "SCCC(F)(F)C(F)(F)C(F)(F)C(F)(F)C(F)(F)C(F)(F)C(F)(F)C(F)(F)F", "R": "1H,1H,2H,2H-perfluorodecyl"}, "equation": "R–SH → RS* + H*", "notation": "* marks what is on the face, and a negative energy is downhill from the clean face and the gas. The H* is on one of the face's anions. A tilt is from the face's normal, and the thickness runs from the clean face's highest atom to each molecule's highest, both other than H, and is averaged over the cell's molecules. The change of work function is that of the vacuum level over the face, against that under the slab. It leaves out band bending.", "layers": [{"molecules_per_nm²": 3.69, "area_per_molecule_Å²": 27.1, "molecules_in_the_cell": 2, "k_points": "2×2", "energy_of_the_equation_per_molecule_eV": {"rev-vdW-DF2": -1.62, "r²SCAN+rVV10": -1.82, "optB88-vdW": -2.21, "BEEF-vdW": -1.46}, "energy_per_area_in_rev-vdW-DF2_eV_per_nm²": -6.0, "change_of_work_function_eV": {"rev-vdW-DF2": -0.46, "r²SCAN+rVV10": -0.47, "optB88-vdW": -0.46, "BEEF-vdW": -0.42}, "tilt_of_each_tail_degrees": [21, 21], "thickness_Å": 13.1, "gauche_bonds_within_the_cell's_tails": 0, "each_molecule's_bonds_to_the_face_Å": ["S–W 2.83", "S–W 2.83"], "packings_relaxed_with_the_potential": 422, "DFT's_other_packings_above_it_eV_per_molecule": [0.01, 0.04], "doubts": ["Some of these results are doubtful; see the notes after them."], "notes_on_the_results": {"doubts": ["Protons moved as it relaxed. In each cell the molecules have given none to the face, where by the equation they give 2. The values are of the relaxed structure."]}}, {"molecules_per_nm²": 1.84, "area_per_molecule_Å²": 54.2, "molecules_in_the_cell": 1, "k_points": "2×2", "energy_of_the_equation_per_molecule_eV": {"rev-vdW-DF2": -1.65, "r²SCAN+rVV10": -1.86, "optB88-vdW": -2.19, "BEEF-vdW": -1.38}, "energy_per_area_in_rev-vdW-DF2_eV_per_nm²": -3.0, "change_of_work_function_eV": {"rev-vdW-DF2": -0.51, "r²SCAN+rVV10": -0.51, "optB88-vdW": -0.51, "BEEF-vdW": -0.49}, "tilt_of_each_tail_degrees": [63], "thickness_Å": 7.7, "gauche_bonds_within_the_cell's_tails": 0, "each_molecule's_bonds_to_the_face_Å": ["S–W 2.80"], "packings_relaxed_with_the_potential": 231, "DFT's_other_packings_above_it_eV_per_molecule": [0.03, 0.04], "doubts": ["Some of these results are doubtful; see the notes after them."], "notes_on_the_results": {"doubts": ["Protons moved as it relaxed. In each cell the molecules have given none to the face, where by the equation they give 1. The values are of the relaxed structure."]}}], "between_the_densities": {"molecules_per_nm²_with_the_lowest_energy_per_molecule": {"rev-vdW-DF2": 1.84, "r²SCAN+rVV10": 1.84, "optB88-vdW": 3.69, "BEEF-vdW": 3.69}, "one_density_is_within_0.05_eV_of_the_lowest_in_every_method": true, "energy_of_each_added_molecule_eV": {"from 1.84 to 3.69 per nm²": {"rev-vdW-DF2": -1.6, "r²SCAN+rVV10": -1.8, "optB88-vdW": -2.2, "BEEF-vdW": -1.5}}, "note": "An added molecule's energy is a small difference between two layers, which magnifies their errors several times."}, "structure_of_one_layer": {"molecules_per_nm²": 3.69, "cell_Å": [[5.187, 5.208, 0.0], [-5.229, 5.208, 0.0], [0.0, 0.0, 48.0]], "atoms_Å": ["O -0.80 6.32 1.00 held", "O -1.10 1.44 1.01 held", "O 2.88 4.85 2.70 held", "O -2.56 7.49 2.78 held", "O -4.86 5.13 2.78 held", "W 4.05 6.33 2.66 held", "W -1.08 6.26 2.66 held", "O -2.29 4.81 2.75 held", "O 0.05 7.77 3.19 held", "W -3.74 3.76 3.41 held", "W 1.56 3.66 3.41 held", "O 0.37 5.11 3.17 held", "O 2.63 7.51 3.17 held", "O 0.11 2.53 3.24 held", "O 4.07 5.95 4.96 held", "O -1.42 6.23 4.98 held", "O 1.92 3.69 5.10 held", "O -3.69 4.07 5.10 held", "O 0.40 7.39 6.67 held", "O -2.21 2.54 6.73 held", "O 0.05 4.71 6.72 held", "W -1.01 6.20 6.66 held", "W -1.07 1.10 6.66 held", "O 0.46 2.13 6.73 held", "O 2.63 5.15 7.22 held", "W 1.60 3.62 7.29 held", "W -3.71 3.69 7.29 held", "O -0.02 9.96 7.22 held", "O -2.19 7.70 7.23 held", "O -2.53 5.11 7.28 held", "O -0.68 6.24 8.86 held", "O -0.98 1.37 8.87 held", "O 1.50 8.46 9.00", "O 1.20 3.58 9.01", "O 3.12 4.64 10.55", "O -2.56 7.25 10.65", "O -4.63 5.12 10.66", "W 4.22 6.15 10.59", "W -1.03 6.18 10.59", "O -2.04 4.60 10.63", "O 0.02 7.74 11.13", "W 1.60 8.75 11.17", "W 1.58 3.59 11.17", "O 0.55 5.15 11.11", "O 2.67 7.22 11.10", "O 0.08 2.48 11.21", "O 4.19 5.77 12.76", "O -1.33 6.08 12.78", "O 2.00 3.59 12.89", "O -3.49 3.87 12.91", "O 0.60 7.16 14.51", "O -1.95 2.42 14.66", "O 0.13 4.54 14.62", "W -0.93 6.10 14.50", "W 4.31 6.07 14.50", "O 0.66 1.92 14.57", "O 2.74 5.08 15.10", "W 1.70 3.50 15.10", "W 1.70 8.69 15.11", "O 0.10 9.74 14.99", "O -1.97 7.63 15.02", "O -2.42 5.04 15.17", "O 1.62 8.33 16.81", "O 1.37 3.41 16.81", "S -0.58 1.21 17.29", "C -1.27 -0.30 18.04", "C -0.61 -0.61 19.38", "C -1.53 -1.38 20.31", "F -1.97 -2.56 19.73", "F -2.66 -0.64 20.58", "C -0.82 -1.74 21.66", "F -0.24 -0.59 22.13", "F 0.18 -2.64 21.35", "C -1.71 -2.35 22.80", "F -2.69 -1.45 23.10", "F -2.28 -3.50 22.33", "C -0.92 -2.67 24.13", "F -0.34 -1.52 24.57", "F 0.06 -3.58 23.83", "C -1.81 -3.26 25.29", "F -2.79 -2.36 25.58", "F -2.38 -4.42 24.85", "C -1.01 -3.57 26.61", "F -0.02 -4.46 26.32", "F -0.44 -2.41 27.06", "C -1.87 -4.16 27.77", "F -2.42 -5.34 27.37", "F -2.87 -3.29 28.08", "C -1.09 -4.44 29.10", "F -0.60 -3.30 29.63", "F -1.95 -5.00 29.98", "F -0.07 -5.31 28.89", "H -1.18 -1.14 17.34", "H -2.34 -0.08 18.17", "H -0.34 0.32 19.91", "H 0.32 -1.19 19.23", "S -0.41 6.28 17.28", "C -1.33 4.95 18.11", "C -0.66 4.58 19.43", "C -1.59 3.84 20.37", "F -2.09 2.68 19.79", "F -2.69 4.63 20.66", "C -0.87 3.45 21.70", "F -0.26 4.58 22.17", "F 0.11 2.54 21.36", "C -1.75 2.84 22.84", "F -2.74 3.72 23.14", "F -2.30 1.68 22.37", "C -0.95 2.53 24.16", "F -0.40 3.69 24.62", "F 0.05 1.65 23.87", "C -1.83 1.91 25.32", "F -2.83 2.79 25.61", "F -2.37 0.74 24.88", "C -1.02 1.62 26.64", "F -0.03 0.72 26.36", "F -0.46 2.78 27.08", "C -1.88 1.04 27.81", "F -2.45 -0.13 27.42", "F -2.87 1.93 28.13", "C -1.09 0.75 29.13", "F -0.57 1.88 29.65", "F -1.95 0.22 30.03", "F -0.09 -0.14 28.92", "H -1.41 4.08 17.44", "H -2.34 5.37 18.27", "H -0.32 5.49 19.96", "H 0.23 3.96 19.24", "H 0.67 11.23 17.28", "H 0.79 5.65 17.25"]}, "run_times": ["rev-vdW-DF2 relaxation of a molecule in VASP, with the learned potential PET-MAD-S choosing the steps, 2 runs (33 atoms): 560 to 885 s each on 32 vCPUs (AMD EPYC).", "single points of a molecule in VASP, in rev-vdW-DF2, optB88-vdW, BEEF-vdW (33 atoms): 979 s on 32 vCPUs (AMD EPYC).", "single points of a molecule in VASP, in r²SCAN+rVV10 (33 atoms): 434 s on 32 vCPUs (AMD EPYC).", "search over packings with the learned potential PET-MAD-S and D3, 6 runs (82 to 130 atoms): 599 to 1,191 s each on 32 vCPUs (AMD EPYC, Intel Xeon).", "rev-vdW-DF2 relaxation in VASP, with the learned potential PET-MAD-S choosing the steps, 9 runs (64 to 130 atoms): 855 to 5,118 s each on 32 vCPUs (AMD EPYC, Intel Xeon).", "single points in VASP, in rev-vdW-DF2, optB88-vdW, BEEF-vdW, 3 runs (64 to 130 atoms): 596 to 706 s each on 32 vCPUs (AMD EPYC, Intel Xeon).", "single points in VASP, in r²SCAN+rVV10, 3 runs (64 to 130 atoms): 817 to 1,626 s each on 32 vCPUs (AMD EPYC, Intel Xeon).", "single points in VASP, in rev-vdW-DF2, with spin, 2 runs (97 to 130 atoms): 635 to 731 s each on 32 vCPUs (AMD EPYC, Intel Xeon).", "search over packings with the learned potential PET-MAD-S and D3, 6 runs (73 to 97 atoms): 320 to 696 s each on 16 vCPUs (AMD EPYC, Intel Xeon)."]}